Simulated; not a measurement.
{"formula": "BiPS4", "space_group": "Ibca", "property": "point defect", "of": {"defect": "F on S's site", "site": ["S", "16f", 0.0958, 0.1108, 0.4964]}, "method": {"name": "r²SCAN+rVV10 supercell at one k-point, searched from several starting structures in PBEsol, corrected for its size, and set against HSE06's band edges", "program": "VASP 6.6.1, with our DFT code for the band edges and the permittivity, and pydefect 0.10.1 for the correction", "known_error": "Twenty donors' levels were 0.15 eV from measured ones on average, but the seven deeper than 0.1 eV were 0.4 off and the worst 1.4; formation energies were 0.5 eV off for Schottky and Frenkel pairs, nearly all in halides, and a like calculation of neutral oxygen vacancies was 0.8 eV off."}, "notes": ["Only the nearest neighbours are listed, so longer bonds may be left out.", "The remaining notes are on the crystal's structure and ground state.", "Without spin–orbit coupling, the gap in r²SCAN+rVV10 of a compound of Pb, Bi or Po can be far wider than the real one, as it is in PbTe and Bi₂Te₃.", "With spin–orbit coupling a gap in r²SCAN+rVV10 is usually too narrow, so it needn't be nearer the real one than the gap without."], "caution": "The crystal's structure or ground state is in some doubt; see the notes after the results.", "values": {"host_band_gap_eV": 2.29, "stable_charges": [1, -1], "transition_levels": [{"charges": "+1/-1", "above_valence_band_eV": 2.03, "below_conduction_band_eV": 0.25}], "formation_energy_with_fermi_level_at_valence_band_top_eV": {"+1": -1.18, "-1": 2.89}, "formation_energy_with_fermi_level_in_mid_gap_eV": -0.04, "growth_for_these_energies": {"favours_the_defect": "most", "chemical_potentials_from_elements_at_0_K_eV": {"F": -3.33, "S": -0.33}, "in_equilibrium_with": ["solid Bi₄(P₂S₆)₃ (structure by analogy)", "solid BiF₃ from the Materials Project"]}}, "structure": {"cell": {"a": 11.058, "b": 10.6, "c": 19.535}, "sites": [["Bi", "8e", 0, 0.25, 0.1059], ["Bi", "8e", 0, 0.25, 0.3624], ["P", "8c", 0.0366, 0, 0.25], ["P", "8d", 0.25, 0.2814, 0], ["S", "16f", 0.0707, 0.0046, 0.6646], ["S", "16f", 0.0958, 0.1108, 0.4964], ["S", "16f", 0.1409, 0.1584, 0.2578], ["S", "16f", 0.2404, 0.1738, 0.0864]], "relaxed_in": "r²SCAN+rVV10", "starting_structure": "a measured one from the Crystallography Open Database"}, "ground_state": {"method": "r²SCAN+rVV10", "program": "our DFT code", "energy_above_hull_meV_per_atom": 0, "magnetic_order": "none"}, "notes_on_the_results": {"notes": ["Charges from +1 to −1 were calculated, in a supercell of 48 atoms whose images lie 10.6 Å apart. There, at one mean-value k-point, away from Γ, VASP relaxed twelve defect structures with PBEsol, and then, with r²SCAN+rVV10, the best at each charge that the defect held. A relaxation stops, often at its first step in the second functional, once it is predicted to gain under 4 meV more in the first or 8 meV in the second, and that gain is counted. One that runs out of steps may have up to 50 meV left. The size correction (after Kumagai and Oba) uses a static permittivity taken as 25 to 96 by axis. In our DFT code's perturbation theory with r²SCAN a polar vibration is too near zero in frequency to fix the permittivity, and that vibration is taken as real and very soft. Of three sites it is on the one that is lowest at a charge of +1, by 0.15 and 0.21 eV in PBEsol. Its other charges were started only there, and on another site its levels may differ. Of the four sites that S has, only three were calculated.", "Aligned by the mean electrostatic potential, HSE06's valence-band top lies 0.38 eV below r²SCAN+rVV10's, and its conduction-band bottom 0.13 eV above r²SCAN+rVV10's, whose gap is 1.78 eV with the supercell's settings. These values leave out spin–orbit coupling, which narrows the ground state's gap by 0.38 eV. Unless it is said below, a deep level stays put while those edges move, so its depth changes by that edge's shift.", "The level (+1/−1) takes more than one electron at once (negative U), and there the charge 0 lies 0.25 eV higher by a hydrogen-like estimate.", "At a charge of +1, it has 1 P at 1.60 Å, where S had 1 P at 2.05 Å and 1 Bi at 2.81 Å (of which 1 Bi is now 3.63 Å away), and lies 0.6 Å off the site. At a charge of −1, it has 2 Bi at 2.25 to 2.60 Å and 1 P at 2.65 Å, where S had 1 P at 2.05 Å and 1 Bi at 2.81 Å, and lies 1.0 Å off the site, and one P atom has moved 0.7 Å off its site.", "F₂ is taken as no richer than at 1000 K and 1 bar, and all else is at 0 K. With the Fermi level less than 1.18 eV above the valence-band top its energy is below zero, so it would form until it had pushed the Fermi level back.", "The remaining notes are on the crystal's structure and ground state.", "An estimate puts this formula's other structure higher. It rests on a stored DFT result in our DFT code's r²SCAN+D4, shifted by a fit to the scale of our DFT code's r²SCAN+rVV10. Only the shift depends on a structure that a learned potential relaxed.", "The ground state's band edges weren't searched for again with spin–orbit coupling, so its gap with that may be too wide."]}, "run_times": {"this_property": ["Our DFT code, r²SCAN single point (48 atoms, 12 k-points): 49 s on 4 vCPUs (AMD EPYC).", "Our DFT code, r²SCAN single point (48 atoms, 32 k-points): 18 s on 16 vCPUs (AMD EPYC).", "Our DFT code, r²SCAN single point with band energies, 4 runs (48 atoms): from 14 s (12 k-points, bands at 4 k-points) to 41 s (12 k-points, bands at 37 k-points) on 16 vCPUs (AMD EPYC), summing to 89 s.", "Our DFT code, HSE06 single point with band energies (48 atoms, 9 k-points, bands at 2 k-points): 4.8 min on 32 vCPUs (AMD EPYC).", "Our DFT code, r²SCAN DFPT Γ-point phonons, permittivity and Born charges with their ground state (48 atoms, 16 k-points, further k-points of its own for the field's response): 6.0 min on 16 vCPUs (AMD EPYC).", "Our DFT code, r²SCAN DFPT Γ-point phonons with their ground state (48 atoms, 72 k-points): 21 min on 16 vCPUs (AMD EPYC).", "pydefect, finite-size charge corrections, 14 runs: 2 to 3 s each on 4 vCPUs (AMD EPYC), summing to 29 s.", "Its runs, timed or not, include those on the perfect crystal, and any on an element, but not those behind its hull of competing phases."]}}